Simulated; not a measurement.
{"formula": "SrMg2Pd2Sn2", "space_group": "R-3m", "property": "plasma frequency and Fermi velocity", "method": {"name": "r²SCAN", "program": "The DFT code and BoltzTraP2 26.3.1", "known_error": "In our tests on 28 metals, its plasma frequencies missed the measured ones by 13% in the median and were mostly too high, most of all in the magnets Fe and FeSn, at 1.7 and 2.6 times the measured."}, "notes": ["BoltzTraP2 interpolated the bands from 144 irreducible k-points. The sums over the Fermi surface are at 300 K, without spin–orbit coupling. The plasma frequency is Drude's, unscreened. All electrons are taken to have one mean free path λ, which isn't calculated. Correlations that make electrons heavier are left out."], "values": {"plasma_frequency_eV": 4.43, "rms_fermi_velocity_1e5_m_per_s": 6.56, "resistivity_times_mean_free_path_1e-16_ohm_m2": 17.4, "lowest_plasma_frequency_eV": 1.95, "highest_plasma_frequency_eV": 5.24, "resistivity_times_mean_free_path_along_best_axis_1e-16_ohm_m2": 12.6, "resistivity_times_mean_free_path_along_worst_axis_1e-16_ohm_m2": 71.6}, "structure": {"cell": {"a": 4.546, "c": 26.842}, "sites": [["Sr", "3a", 0, 0, 0], ["Mg", "6c", 0, 0, 0.1395], ["Pd", "6c", 0, 0, 0.4444], ["Sn", "6c", 0, 0, 0.2517]], "relaxed_in": "r²SCAN", "starting_structure": "a calculated one from the Alexandria database"}, "ground_state": {"method": "r²SCAN", "program": "dft", "energy_above_hull_meV_per_atom": 59, "magnetic_order": "none"}, "notes_on_the_results": {"notes": ["The plasma frequency is 5.24 eV in the ab plane and 1.95 along c, with a root mean square of 4.43. On their own k-mesh, these sums have 0.40 states per eV and atom at the Fermi level.", "The resistivity times λ is 12.6 × 10⁻¹⁶ Ω m² in the ab plane and 71.6 along c, with a harmonic mean of 17.4."]}, "run_times": {"this_property": ["r²SCAN single point with band energies, 2 runs (7 atoms, 338 k-points): 14 s (bands at 58 k-points) and 19 s (bands at 144 k-points) on 4 vCPUs (AMD EPYC).", "r²SCAN single point with band energies (7 atoms, 338 k-points, bands at 320 k-points): 12 s on 16 vCPUs (AMD EPYC).", "BoltzTraP2, band interpolation and Boltzmann transport, 2 runs (7 atoms, 6 bands): 8 s (144 irreducible k-points) and 10 s (58 irreducible k-points) on 4 vCPUs (AMD EPYC).", "Together these used 6.6 vCPU-minutes."]}}